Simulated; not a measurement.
{"formula": "Ba3Rh4Sb4", "space_group": "Immm", "property": "magnetic ground state among collinear orders", "method": {"name": "r²SCAN+rVV10", "program": "dft", "known_error": "On metals with no moment on V to Ni or in an f shell in our tests, it told rightly whether a magnet has a net moment or is an antiferromagnet in 4 of 7, gave moments to 7 of 18 that have no magnetic order, and made weak magnets' moments several times too large. Its competing phases and elements may have used any of our builds. Put on one zero, their energies agreed within 0.13 meV per atom in nine of ten, but about one magnetic run in fifty ended in another state."}, "notes": ["The moments are spins alone, and a site's is that within a sphere whose radius is about 0.4 of its atom's shortest bond.", "A label such as Rh1 counts that element's sites, in the structure's order.", "The values with spin–orbit coupling rest on a further run, with no atom moved and the spins started along c. All the others leave it out."], "caution": "Some of these results are doubtful; see the notes after them.", "values": {"magnetic_order": "ferromagnetic", "kind_of_order_is_decided_in_this_method": false, "net_moment_μB_per_formula_unit": 0.46, "magnetisation_T": 0.019, "site_moments_μB": {"Rh1": 0.22}, "spin_polarisation_at_fermi_level_percent": -2, "with_spin_orbit": {"sizes_of_spin_moments_μB": {"Rh": {"from": 0.02, "to": 0.23}}, "net_spin_moment_μB_per_formula_unit": 0.44}, "without_it_on_the_same_k_points": {"sizes_of_spin_moments_μB": {"Rh": {"from": 0.02, "to": 0.24}}, "net_spin_moment_μB_per_formula_unit": 0.44}, "list_of_orders": [{"order": "spins opposed in all of the Rh1–Rh1 pairs at 13.28 Å", "energy_meV_per_magnetic_atom": 0.0}, {"order": "parallel spins", "energy_meV_per_magnetic_atom": 0}, {"order": "no moments", "energy_meV_per_magnetic_atom": 3.8}]}, "structure": {"cell": {"a": 4.504, "b": 4.719, "c": 26.771}, "sites": [["Ba", "2a", 0, 0, 0], ["Ba", "4j", 0.5, 0, 0.1475], ["Rh", "4i", 0, 0, 0.248], ["Rh", "4j", 0.5, 0, 0.3961], ["Sb", "4i", 0, 0, 0.4452], ["Sb", "4j", 0.5, 0, 0.299]], "relaxed_in": "r²SCAN+rVV10", "starting_structure": "a calculated one from the Alexandria database"}, "ground_state": {"method": "r²SCAN+rVV10", "program": "dft", "energy_above_hull_meV_per_atom": 80}, "notes_on_the_results": {"notes": ["By their coarse meshes of k-points, the list's energies can be several meV off.", "The polarisation is averaged over about 0.1 eV, and is negative since it favours the minority spin.", "The magnetic order is undecided, since the lowest states are too close to rank with confidence. One of them has opposed spins and no net moment, and the values are for another. DFT often gives a metal weak moments that the real one lacks, so this one's may not be real.", "This is the lowest state found from 11 collinear starts. The list's distances and energies, per magnetic atom, are from rougher runs with fewer k-points, on the structure relaxed from parallel spins. With the full k-points, and relaxed only where that promised a gain, the best other state lies 0.3 meV per magnetic atom higher. The atoms that count as magnetic here are half of the Rh."]}}